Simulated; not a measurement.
{"material": "β-In₀.₂₅Ga₁.₇₅O₃/β-Al₀.₂₅In₀.₅Ga₁.₂₅O₃ on β-In₀.₂₅Ga₁.₇₅O₃(−201)", "family": "junctions of β-Ga₂O₃'s alloys", "design": {"substrate": "beta-In0.25Ga1.75O3", "face": "-201", "first": "beta-In0.25Ga1.75O3", "second": "beta-Al0.25In0.5Ga1.25O3"}, "junction": "β-In₀.₂₅Ga₁.₇₅O₃/β-Al₀.₂₅In₀.₅Ga₁.₂₅O₃ on β-In₀.₂₅Ga₁.₇₅O₃(−201)", "structure": "β-gallia", "substrate": "β-In₀.₂₅Ga₁.₇₅O₃", "face": "(−201)", "method": {"program": "dft", "version": "0.2.0 for most permittivities and relaxations of superlattices", "settings": "PAW at 520 eV. Each layer is relaxed in r²SCAN as a strained bulk crystal. Its band edges are those of a dielectric-dependent hybrid, which is PBE0 with its share of exact exchange set once to the inverse of the layer's electronic permittivity in r²SCAN. r²SCAN adds the shifts from a finer k-mesh and from spin–orbit coupling. The potentials at the atoms of an r²SCAN superlattice line up the two layers, whose middles are held while the interfaces relax, and the barriers are the mean of its two interfaces'."}, "check_against_measurements": {"summary": "The barrier for electrons was compared with 10 measured junctions of β-(Al,Ga)₂O₃ on β-Ga₂O₃ (Bhuiyan et al., 2020, 2021 and 2023; Wakabayashi et al., 2018), each a valence offset from photoemission plus measured gaps, with up to 52% Al, which was rounded to eighths. Its mean error was 0.07 eV in a value and 0.12 eV in a change between two junctions, but nine of the ten come from one laboratory and are uncertain by 0.15 to 0.2 eV, and four are on (100), which isn't offered here since its calculated value depends by up to 0.2 eV on where the alloy's cell is cut. The barrier for holes, on which the type of alignment rests, failed its check, and the face's effect, alloys with In or more Al, other substrates and the gaps are unchecked.", "properties": {"barrier for electrons": {"bar": "met", "least_change_taken_as_resolved": "0.2 eV"}}, "failed": {"barrier for holes": "an error in a change of 0.133 eV, against a bar of 0.06 and 0.125 for predicting no change"}}, "warnings": "An alloy is one small ordered cell, the interfaces are undoped, and the atoms don't vibrate. Whether a layer could be grown, or would relax its strain, separate or take another structure, is untested.", "definitions": "The barrier for electrons is the second layer's conduction edge less the first's, and that for holes is the first's valence edge less the second's. Of the four methods, the last is the result, and the only one that the check against measurements speaks of. The substrate only sets the lattice in the plane. Strain is positive under tension, against a lattice that in an alloy is interpolated linearly between calculated ones.", "barriers_from_the_first_layer_into_the_second_eV": {"r²SCAN": {"electrons": 0.097, "holes": -0.242}, "HSE06": {"electrons": 0.067, "holes": -0.252}, "dielectric-dependent hybrid": {"electrons": 0.087, "holes": -0.214}, "that hybrid with spin–orbit coupling": {"electrons": 0.087, "holes": -0.214}}, "calculated_alignment": "between straddling and staggered, as one barrier is under 0.1 eV", "layers": [{"material": "β-In₀.₂₅Ga₁.₇₅O₃", "is_an_ordered_model_of_an_alloy": true, "strains_along_the_cell_vectors_in_the_plane_percent": [0.0, 0.0], "principal_strains_in_the_plane_percent": [-0.0, 0.0], "strain_along_the_growth_percent": 0.03, "mean_bonds_A": {"In–O": 2.142, "Ga–O": 2.011, "Ga–O in tetrahedra": 1.848}, "electronic_permittivity_r2scan": 3.82, "share_of_exact_exchange": 0.262, "orbitals_of_the_edges_r2scan": {"valence": {"O 2p": 0.982, "Ga 4p": 0.007, "Ga 3d": 0.006}, "conduction": {"O 2s": 0.308, "O 2p": 0.014, "In 5s": 0.106, "Ga 4s": 0.559, "Ga 4p": 0.011}}, "gap_eV": {"r²SCAN": 2.783, "HSE06": 3.915, "dielectric-dependent hybrid": 4.756, "that hybrid with spin–orbit coupling": 4.757}, "structure_before_relaxing_A": {"symbols": ["O", "O", "O", "O", "O", "O", "O", "O", "O", "O", "O", "O", "In", "Ga", "Ga", "Ga", "Ga", "Ga", "Ga", "Ga"], "cell": [[14.995654, 0.0, 0.0], [0.0, 3.086, 0.0], [3.46135, 0.0, 4.729733]], "positions": [[3.345361, 0.0, 1.026352], [10.843188, 1.543, 1.026352], [13.282868, 0.0, 1.040541], [5.785041, 1.543, 1.040541], [8.355102, 0.0, 1.253379], [15.852929, 1.543, 1.253379], [10.101902, 0.0, 3.476354], [2.604075, 1.543, 3.476354], [5.174136, 0.0, 3.689192], [12.671963, 1.543, 3.689192], [15.111643, 0.0, 3.703381], [7.613816, 1.543, 3.703381], [5.11929, 0.0, 0.028378], [12.617117, 1.543, 0.028378], [13.337713, 0.0, 4.701355], [5.839886, 1.543, 4.701355], [14.978665, 0.0, 1.820947], [7.480838, 1.543, 1.820947], [3.478339, 0.0, 2.908786], [10.976166, 1.543, 2.908786]]}, "structure_after_relaxing_A": {"symbols": ["O", "O", "O", "O", "O", "O", "O", "O", "O", "O", "O", "O", "In", "Ga", "Ga", "Ga", "Ga", "Ga", "Ga", "Ga"], "cell": [[14.995654, 0.0, 0.0], [0.0, 3.086, 0.0], [3.481851, 0.0, 4.731256]], "positions": [[3.206685, -0.0, 1.059394], [10.903146, 1.543, 0.997963], [13.280183, -0.0, 1.02944], [5.880425, 1.543, 1.167697], [8.443379, 0.0, 1.260191], [15.778235, 1.543, 1.264427], [10.295207, 0.0, 3.406928], [2.577216, 1.543, 3.489884], [5.056504, -0.0, 3.746156], [12.752542, 1.543, 3.714278], [15.132689, -0.0, 3.696684], [7.507068, 1.543, 3.657412], [5.129507, -0.0, -0.009239], [12.626587, 1.543, 0.000212], [13.410438, 0.0, 4.715072], [5.731563, 1.543, 4.720733], [14.944267, -0.0, 1.82943], [7.576245, 1.543, 1.7968], [3.408294, -0.0, 2.919248], [11.134867, 1.543, 2.84985]]}}, {"material": "β-Al₀.₂₅In₀.₅Ga₁.₂₅O₃", "is_an_ordered_model_of_an_alloy": true, "strains_along_the_cell_vectors_in_the_plane_percent": [-1.26, -0.99], "principal_strains_in_the_plane_percent": [-1.26, -0.99], "strain_along_the_growth_percent": 1.2, "mean_bonds_A": {"In–O": 2.139, "Al–O": 1.967, "Ga–O": 2.018, "Ga–O in tetrahedra": 1.846}, "electronic_permittivity_r2scan": 3.73, "share_of_exact_exchange": 0.268, "orbitals_of_the_edges_r2scan": {"valence": {"O 2p": 0.984, "Ga 3d": 0.01}, "conduction": {"O 2s": 0.29, "O 2p": 0.055, "In 5s": 0.211, "In 5p": 0.007, "Al 3s": 0.04, "Ga 4s": 0.384, "Ga 4p": 0.011}}, "gap_eV": {"r²SCAN": 2.637, "HSE06": 3.729, "dielectric-dependent hybrid": 4.629, "that hybrid with spin–orbit coupling": 4.63}, "structure_before_relaxing_A": {"symbols": ["O", "O", "O", "O", "O", "O", "O", "O", "O", "O", "O", "O", "In", "Al", "In", "Ga", "Ga", "Ga", "Ga", "Ga"], "cell": [[14.995654, 0.0, 0.0], [0.0, 3.086, 0.0], [3.507346, 0.0, 4.781895]], "positions": [[3.355342, 0.0, 1.037671], [10.853169, 1.543, 1.037671], [13.292987, 0.0, 1.052017], [5.79516, 1.543, 1.052017], [8.367291, 0.0, 1.267202], [15.865118, 1.543, 1.267202], [10.135709, 0.0, 3.514693], [2.637882, 1.543, 3.514693], [5.210012, 0.0, 3.729878], [12.707839, 1.543, 3.729878], [15.147657, 0.0, 3.744224], [7.64983, 1.543, 3.744224], [5.119566, 0.0, 0.028691], [12.617393, 1.543, 0.028691], [13.383433, 0.0, 4.753204], [5.885606, 1.543, 4.753204], [14.996373, 0.0, 1.84103], [7.498546, 1.543, 1.84103], [3.506626, 0.0, 2.940866], [11.004453, 1.543, 2.940866]]}, "structure_after_relaxing_A": {"symbols": ["O", "O", "O", "O", "O", "O", "O", "O", "O", "O", "O", "O", "In", "Al", "In", "Ga", "Ga", "Ga", "Ga", "Ga"], "cell": [[14.995654, 0.0, 0.0], [0.0, 3.086, 0.0], [3.483713, 0.0, 4.806228]], "positions": [[3.190182, 0.0, 1.104936], [11.077299, 1.543, 1.018667], [13.370561, 0.0, 0.925258], [5.7878, 1.543, 1.205053], [8.289034, 0.0, 1.359993], [15.792212, 1.543, 1.302651], [10.231253, 0.0, 3.429836], [2.611338, 1.543, 3.562807], [5.067371, 0.0, 3.824009], [12.74252, 1.543, 3.575391], [15.308269, 0.0, 3.731025], [7.467333, 1.543, 3.765207], [5.084928, 0.0, 0.005585], [12.744107, 1.543, -0.023819], [13.418413, 0.0, 4.803941], [5.705219, 1.543, 4.837653], [14.96673, 0.0, 1.871808], [7.438108, 1.543, 1.921691], [3.420021, 0.0, 2.971258], [11.080974, 1.543, 2.869332]]}}], "superlattice": {"thicknesses_A": {"β-Al₀.₂₅In₀.₅Ga₁.₂₅O₃": 14.4, "β-In₀.₂₅Ga₁.₇₅O₃": 14.2}, "atoms_held": [1, 4, 7, 10, 13, 16, 19, 22, 25, 28, 31, 34, 37, 40, 43, 46, 49, 52, 55, 58, 61, 64, 67, 70, 73, 76, 79, 82, 85, 88, 91, 94, 97, 100, 103, 106, 109, 112, 115, 118], "structure_before_relaxing_A": {"symbols": ["O", "O", "O", "O", "O", "O", "O", "O", "O", "O", "O", "O", "O", "O", "O", "O", "O", "O", "O", "O", "O", "O", "O", "O", "O", "O", "O", "O", "O", "O", "O", "O", "O", "O", "O", "O", "In", "In", "In", "Al", "Al", "Al", "In", "In", "In", "Ga", "Ga", "Ga", "Ga", "Ga", "Ga", "Ga", "Ga", "Ga", "Ga", "Ga", "Ga", "Ga", "Ga", "Ga", "O", "O", "O", "O", "O", "O", "O", "O", "O", "O", "O", "O", "O", "O", "O", "O", "O", "O", "O", "O", "O", "O", "O", "O", "O", "O", "O", "O", "O", "O", "O", "O", "O", "O", "O", "O", "In", "In", "In", "Ga", "Ga", "Ga", "Ga", "Ga", "Ga", "Ga", "Ga", "Ga", "Ga", "Ga", "Ga", "Ga", "Ga", "Ga", "Ga", "Ga", "Ga", "Ga", "Ga", "Ga"], "cell": [[14.995654, 0.0, 0.0], [0.0, 3.086, 0.0], [5.901038, 0.0, 28.612452]], "positions": [[3.190182, 0.0, 1.104936], [6.673895, 0.0, 5.911164], [10.157608, 0.0, 10.717392], [11.077299, 1.543, 1.018667], [14.561012, 1.543, 5.824895], [3.049071, 1.543, 10.631123], [13.370561, 0.0, 0.925258], [1.85862, 0.0, 5.731486], [5.342333, 0.0, 10.537714], [5.7878, 1.543, 1.205053], [9.271513, 1.543, 6.011281], [12.755226, 1.543, 10.817509], [8.289034, 0.0, 1.359993], [11.772747, 0.0, 6.166221], [15.25646, 0.0, 10.972449], [0.796558, 1.543, 1.302651], [4.280271, 1.543, 6.108879], [7.763984, 1.543, 10.915107], [10.231253, 0.0, 3.429836], [13.714966, 0.0, 8.236064], [17.198679, 0.0, 13.042292], [2.611338, 1.543, 3.562807], [6.095051, 1.543, 8.369035], [9.578764, 1.543, 13.175263], [5.067371, 0.0, 3.824009], [8.551084, 0.0, 8.630237], [12.034797, 0.0, 13.436465], [12.74252, 1.543, 3.575391], [16.226233, 1.543, 8.381619], [4.714292, 1.543, 13.187847], [15.308269, 0.0, 3.731025], [3.796328, 0.0, 8.537253], [7.280041, 0.0, 13.343481], [7.467333, 1.543, 3.765207], [10.951046, 1.543, 8.571435], [14.434759, 1.543, 13.377663], [5.084928, 0.0, 0.005585], [8.568641, 0.0, 4.811813], [12.052354, 0.0, 9.618041], [18.645145, 1.543, 28.588633], [1.232166, 1.543, 4.782409], [4.715879, 1.543, 9.588637], [13.418413, 0.0, 4.803941], [16.902126, 0.0, 9.610169], [5.390185, 0.0, 14.416397], [5.705219, 1.543, 4.837653], [9.188932, 1.543, 9.643881], [12.672645, 1.543, 14.450109], [14.96673, 0.0, 1.871808], [3.454789, 0.0, 6.678036], [6.938502, 0.0, 11.484264], [7.438108, 1.543, 1.921691], [10.921821, 1.543, 6.727919], [14.405534, 1.543, 11.534147], [3.420021, 0.0, 2.971258], [6.903734, 0.0, 7.777486], [10.387447, 0.0, 12.583714], [11.080974, 1.543, 2.869332], [14.564687, 1.543, 7.67556], [3.052746, 1.543, 12.481788], [13.657824, 0.0, 15.478078], [17.139675, 0.0, 20.209334], [5.625872, 0.0, 24.94059], [6.358631, 1.543, 15.416647], [9.840482, 1.543, 20.147903], [13.322333, 1.543, 24.879159], [8.735668, 0.0, 15.448124], [12.217519, 0.0, 20.17938], [15.69937, 0.0, 24.910636], [16.331564, 1.543, 15.586381], [4.817761, 1.543, 20.317637], [8.299612, 1.543, 25.048893], [3.898864, 0.0, 15.678875], [7.380715, 0.0, 20.410131], [10.862566, 0.0, 25.141387], [11.23372, 1.543, 15.683111], [14.715571, 1.543, 20.414367], [18.197422, 1.543, 25.145623], [5.750692, 0.0, 17.825612], [9.232543, 0.0, 22.556868], [12.714394, 0.0, 27.288124], [13.028355, 1.543, 17.908568], [16.510206, 1.543, 22.639824], [19.992057, 1.543, 27.37108], [15.507643, 0.0, 18.16484], [18.989494, 0.0, 22.896096], [7.475691, 0.0, 27.627352], [8.208027, 1.543, 18.132962], [11.689878, 1.543, 22.864218], [15.171729, 1.543, 27.595474], [10.588174, 0.0, 18.115368], [14.070025, 0.0, 22.846624], [17.551876, 0.0, 27.57788], [17.958207, 1.543, 18.076096], [6.444404, 1.543, 22.807352], [9.926255, 1.543, 27.538608], [15.580646, 0.0, 14.409445], [4.066843, 0.0, 19.140701], [7.548694, 0.0, 23.871957], [8.082072, 1.543, 14.418896], [11.563923, 1.543, 19.150152], [15.045774, 1.543, 23.881408], [8.865923, 0.0, 19.133756], [12.347774, 0.0, 23.865012], [15.829625, 0.0, 28.596268], [16.182702, 1.543, 19.139417], [19.664553, 1.543, 23.870673], [8.15075, 1.543, 28.601929], [10.399752, 0.0, 16.248114], [13.881603, 0.0, 20.97937], [17.363454, 0.0, 25.710626], [18.027384, 1.543, 16.215484], [6.513581, 1.543, 20.94674], [9.995432, 1.543, 25.677996], [13.859433, 0.0, 17.337932], [17.341284, 0.0, 22.069188], [5.827481, 0.0, 26.800444], [6.590352, 1.543, 17.268534], [10.072203, 1.543, 21.99979], [13.554054, 1.543, 26.731046]]}, "structure_after_relaxing_A": {"symbols": ["O", "O", "O", "O", "O", "O", "O", "O", "O", "O", "O", "O", "O", "O", "O", "O", "O", "O", "O", "O", "O", "O", "O", "O", "O", "O", "O", "O", "O", "O", "O", "O", "O", "O", "O", "O", "In", "In", "In", "Al", "Al", "Al", "In", "In", "In", "Ga", "Ga", "Ga", "Ga", "Ga", "Ga", "Ga", "Ga", "Ga", "Ga", "Ga", "Ga", "Ga", "Ga", "Ga", "O", "O", "O", "O", "O", "O", "O", "O", "O", "O", "O", "O", "O", "O", "O", "O", "O", "O", "O", "O", "O", "O", "O", "O", "O", "O", "O", "O", "O", "O", "O", "O", "O", "O", "O", "O", "In", "In", "In", "Ga", "Ga", "Ga", "Ga", "Ga", "Ga", "Ga", "Ga", "Ga", "Ga", "Ga", "Ga", "Ga", "Ga", "Ga", "Ga", "Ga", "Ga", "Ga", "Ga", "Ga"], "cell": [[14.995654, 0.0, 0.0], [0.0, 3.086, 0.0], [5.901038, 0.0, 28.612452]], "positions": [[3.216126, 0.0, 1.100607], [6.673895, 0.0, 5.911164], [10.157635, 0.0, 10.692888], [10.962983, 1.543, 0.981512], [14.561012, 1.543, 5.824895], [3.047898, 1.543, 10.62165], [13.312586, -0.0, 0.960885], [1.85862, 0.0, 5.731486], [5.3279, 0.0, 10.526519], [5.904427, 1.543, 1.198493], [9.271513, 1.543, 6.011281], [12.731978, 1.543, 10.817563], [8.473738, 0.0, 1.295755], [11.772747, 0.0, 6.166221], [15.242908, 0.0, 10.95377], [0.784614, 1.543, 1.289058], [4.280271, 1.543, 6.108879], [7.764258, 1.543, 10.908751], [10.248125, -0.0, 3.459312], [13.714966, 0.0, 8.236064], [17.19604, 0.0, 13.013175], [2.606086, 1.543, 3.55652], [6.095051, 1.543, 8.369035], [9.635247, 1.543, 13.133287], [5.060989, -0.0, 3.827456], [8.551084, 0.0, 8.630237], [12.055961, 0.0, 13.411418], [12.725746, 1.543, 3.553427], [16.226233, 1.543, 8.381619], [4.712769, 1.543, 13.183848], [15.30414, 0.0, 3.725975], [3.796328, 0.0, 8.537253], [7.245271, 0.0, 13.303974], [7.499828, 1.543, 3.717473], [10.951046, 1.543, 8.571435], [14.434303, 1.543, 13.348789], [5.133459, -0.0, 0.029928], [8.568641, 0.0, 4.811813], [12.053696, 0.0, 9.595339], [18.551779, 1.543, 28.642276], [1.232166, 1.543, 4.782409], [4.705194, 1.543, 9.57023], [13.405001, 0.0, 4.782713], [16.902126, 0.0, 9.610169], [5.381056, -0.0, 14.419394], [5.711532, 1.543, 4.815902], [9.188932, 1.543, 9.643881], [12.682001, 1.543, 14.419217], [14.948266, -0.0, 1.864253], [3.454789, 0.0, 6.678036], [6.92416, 0.0, 11.447235], [7.593933, 1.543, 1.849826], [10.921821, 1.543, 6.727919], [14.392314, 1.543, 11.507258], [3.41668, -0.0, 2.972848], [6.903734, 0.0, 7.777486], [10.42935, 0.0, 12.536567], [11.052525, 1.543, 2.837838], [14.564687, 1.543, 7.67556], [3.059931, 1.543, 12.468078], [13.634398, -0.0, 15.482103], [17.139675, 0.0, 20.209334], [5.625762, -0.0, 24.962794], [6.485102, 1.543, 15.460506], [9.840482, 1.543, 20.147903], [13.329243, 1.543, 24.888914], [8.797257, 0.0, 15.40397], [12.217519, 0.0, 20.17938], [15.715248, -0.0, 24.922886], [16.216544, 1.543, 15.588555], [4.817761, 1.543, 20.317637], [8.317559, 1.543, 25.052072], [3.716385, -0.0, 15.736982], [7.380715, 0.0, 20.410131], [10.87125, -0.0, 25.153568], [11.248437, 1.543, 15.697941], [14.715571, 1.543, 20.414367], [18.19747, 1.543, 25.150103], [5.735387, 0.0, 17.801217], [9.232543, 0.0, 22.556868], [12.719112, -0.0, 27.311145], [13.035789, 1.543, 17.916361], [16.510206, 1.543, 22.639824], [19.942538, 1.543, 27.406474], [15.51602, 0.0, 18.162077], [18.989494, 0.0, 22.896096], [7.459032, -0.0, 27.653717], [8.226083, 1.543, 18.151163], [11.689878, 1.543, 22.864218], [15.182419, 1.543, 27.606109], [10.593157, -0.0, 18.121205], [14.070025, 0.0, 22.846624], [17.595442, -0.0, 27.613805], [17.930125, 1.543, 18.120748], [6.444404, 1.543, 22.807352], [9.93118, 1.543, 27.564873], [15.53538, 0.0, 14.381098], [4.066843, 0.0, 19.140701], [7.547607, -0.0, 23.893991], [8.183335, 1.543, 14.360806], [11.563923, 1.543, 19.150152], [15.056626, 1.543, 23.901008], [8.881645, -0.0, 19.156008], [12.347774, 0.0, 23.865012], [15.853149, 0.0, 28.59678], [16.17577, 1.543, 19.164468], [19.664553, 1.543, 23.870673], [8.142873, 1.543, 28.635738], [10.420498, 0.0, 16.256107], [13.881603, 0.0, 20.97937], [17.380492, -0.0, 25.744865], [17.872623, 1.543, 16.285147], [6.513581, 1.543, 20.94674], [10.006692, 1.543, 25.703559], [13.865162, 0.0, 17.33658], [17.341284, 0.0, 22.069188], [5.793503, -0.0, 26.843508], [6.61778, 1.543, 17.30693], [10.072203, 1.543, 21.99979], [13.555081, 1.543, 26.747461]]}}, "run_times": ["r²SCAN relaxation of a strained layer in the DFT code, 2 runs (20 atoms): 50 to 70 s each on 16 vCPUs (AMD EPYC, Intel Xeon).", "r²SCAN bands and permittivity of a strained layer in the DFT code, 2 runs (20 atoms): 94 to 117 s each on 16 vCPUs (Intel Xeon).", "r²SCAN, HSE06, dielectric-dependent hybrid and spin–orbit levels of a strained layer in the DFT code, 2 runs (20 atoms): 58 to 138 s each on 16 vCPUs (AMD EPYC, Intel Xeon).", "r²SCAN relaxation of the superlattice (120 atoms): 118 s on 16 vCPUs (Intel Xeon)."]}